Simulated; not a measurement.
{"formula": "CaCO3", "space_group": "R-3c", "property": "relaxed structure and ground state", "method": {"name": "rev-vdW-DF2", "program": "VASP 6.6.1", "in_general": "The crystal is relaxed with density functional theory in VASP, a plane-wave PAW code, using rev-vdW-DF2, a nonlocal van der Waals functional, with spin. DFT starts from a learned potential's guess (PET-MAD or PET-OMat) where that lies near the starting structure, and from the starting structure too where the guess goes far. A few collinear magnetic orders are tried wherever a moment survives, and the relaxation keeps the starting symmetry unless such an order lowers it. All this is at 0 K, for perfectly ordered crystals, without zero-point energy, spin–orbit coupling or a Hubbard U. VASP gives the energies, forces and stresses, and our own optimiser moves the atoms and the cell, with the stress corrected for the finite cutoff."}, "structure": {"cell": {"a": 5.017, "c": 16.894}, "sites": [["Ca", "6b", 0, 0, 0], ["C", "6a", 0, 0, 0.25], ["O", "18e", 0.2582, 0, 0.25]], "relaxed_in": "rev-vdW-DF2", "starting_structure": "a measured one from the Crystallography Open Database", "before_relaxation": {"space_group": "R-3c", "cell": {"a": 4.988, "c": 17.061}, "sites": [["Ca", "6b", 0, 0, 0], ["C", "6a", 0, 0, 0.25], ["O", "18e", 0.2567, 0, 0.25]]}}, "values": {"volume_Å3_per_atom": 12.27, "density_g_per_cm3": 2.71, "formation_energy_eV_per_atom": -2.402, "band_gap_eV": 5.05, "least_direct_gap_eV": 5.15, "magnetic_order": "none"}, "measured": ["Measured at 297 K: a = 4.988 Å and c = 17.061 Å (Markgraf and Reeder, American Mineralogist 70, 590, 1985; COD 9000965). The relaxed volume is 0.2% larger. In the measured cell, the relaxed fractional coordinates put every atom within 0.01 Å of its measured place."], "notes_on_the_results": {"notes": ["Relaxed CaCO₃: space group R-3c, 10 atoms in the primitive cell, 12.27 Å³ per atom, 2.71 g/cm³", "Neighbours: Ca has 6 O at 2.36 Å [CaO₆ octahedron]. C has 3 O at 1.30 Å. O has 1 C at 1.30 Å and 2 Ca at 2.36 Å.", "Formation energy: −2.402 eV per atom, from fcc Ca (space group Fm-3m), graphite (space group P6_3/mmc) and O₂ molecules.", "Magnetism: no moments survive from a start with parallel spins.", "Band gap (rev-vdW-DF2): 5.05 eV, indirect, from the zone-boundary point k = (0, 0.5, 1) to a point near k = (0, 0, 1.14). The least direct gap is 5.15 eV, at the zone-boundary point k = (0, 0.5, 1). Here k is in the reciprocal axes of the conventional cell."]}, "run_times": {"this_calculation": ["VASP, rev-vdW-DF2 single point, 2 runs (10 atoms): 53 s (196 k-points) and 91 s (50 k-points, spin-polarised, light settings) on 16 vCPUs.", "The learned potential PET-OMat, finite-difference Hessian to precondition DFT's relaxation (10 atoms): 12 s on 4 vCPUs (Intel Xeon).", "VASP, rev-vdW-DF2 relaxation (10 atoms, 50 k-points, 3 steps): 62 s on 16 vCPUs (Intel Xeon).", "VASP, rev-vdW-DF2 single point with band energies (10 atoms, 108 k-points, bands at 78 k-points): 81 s on 16 vCPUs (Intel Xeon).", "Together these used 77 vCPU-minutes."]}}